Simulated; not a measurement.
{"formula": "Sr5P8", "space_group": "C2/m", "property": "refractive index and optical absorption", "method": {"name": "r²SCAN+rVV10 by independent particles, moved to HSE06's gap, without excitons, local fields, phonons or spin–orbit coupling", "program": "dft", "known_error": "In our tests on 54 crystals with direct gaps over 1.2 eV, it missed the refractive index measured below the gap by 3% on average, while Abbe numbers were about a quarter too high, and absorption near the edge was often only half the measured."}, "notes": ["The onsets share the error of HSE06's gap. In our tests on 150 semiconductors to which it gave 1 to 4 eV, HSE06 missed the measured gap by 0.3 eV on average, and was up to about 1 eV too narrow in ionic ones.", "Coordinates of k are in the reciprocal axes of the conventional cell.", "The remaining notes are on the crystal's structure and ground state.", "The gap in r²SCAN+rVV10 is typically 20 to 30% too narrow, by our tests."], "caution": "Some of these results are doubtful; see the notes after them.", "structure": {"cell": {"a": 7.219, "b": 12.406, "c": 7.826, "beta": 108.19}, "sites": [["Sr", "2a", 0, 0, 0], ["Sr", "4g", 0, 0.3234, 0], ["Sr", "4h", 0, 0.1651, 0.5], ["P", "4i", 0.2891, 0, 0.7391], ["P", "4i", 0.4481, 0, 0.3393], ["P", "8j", 0.2245, 0.3527, 0.7352]], "relaxed_in": "r²SCAN+rVV10", "starting_structure": "a calculated one, made by putting other elements into a structure from the Materials Project or the Crystallography Open Database and relaxing it with the learned potential PET-OMat"}, "values": {"refractive_index_at_long_wavelengths": 2.81, "electronic_permittivity": 7.92, "refractive_index_at_589_nm": 3.42, "refractive_index_at_589_nm_by_polarisation": {"nearly perpendicular to the ab plane": 3.37, "at 7° from a": 3.44, "along b": 3.45}, "birefringence_at_long_wavelengths": 0.086, "birefringence_at_589_nm": 0.075, "abbe_number": null, "onset_of_direct_absorption_at_1_per_μm_eV": 2.16, "onset_above_band_gap_eV": 0.29, "onset_of_direct_absorption_at_10_per_μm_eV": 2.42, "direct_absorption_at_589_nm_per_μm": 0.65, "efficiency_of_an_ideal_solar_cell_0.5_μm_thick_by_direct_absorption_percent": 17.8}, "ground_state": {"method": "r²SCAN+rVV10", "program": "dft", "energy_above_hull_meV_per_atom": 5, "magnetic_order": "none"}, "notes_on_the_results": {"notes": ["Every transition is moved up by 0.48 eV, which makes the least direct gap 1.91 eV, as in HSE06. The band gap in HSE06 is 1.87 eV, and without phonons nothing is absorbed between the two.", "The transition across r²SCAN+rVV10's least direct gap, at a point near k = (0.67, 0, −0.47), is forbidden or nearly so: its Kane energy 2|p|²/m is under 0.01 eV. The first transition at that point whose mean Kane energy is 1 eV or more lies 0.52 eV higher.", "Some polarisation reaches 1 per μm at 2.05 eV, and at 2.37 eV all of them do, a spread of 0.32 eV. The first polarisation lies along b and the last nearly perpendicular to the ab plane, 90° apart.", "Up to 9 eV, the mean ε₂, smoothed, has peaks of 9.1 at 3.9 eV and 9.4 at 7.1 eV.", "Light of 589 nm lies above the direct gap, so the index there is the real part of a complex one, which we haven't tested and which can change fast with the wavelength. The mean index rises by 0.6299 from 656 to 486 nm, for an Abbe number of 3.9, which doesn't count, since the crystal absorbs at or near those wavelengths.", "Sunlight (AM1.5G) offers 17.7 mA/cm² above the band gap of 1.87 eV, of which a film 500 nm thick on a mirror, with no reflection at its front, absorbs 12.4. With only the radiative loss of a perfect absorber with that gap, a film's efficiency would be 17.8%."]}, "run_times": {"this_property": ["HSE06 single point with band energies (13 atoms, 48 k-points, bands at 8 k-points): 28 s on 16 vCPUs (AMD EPYC).", "r²SCAN+rVV10 single point with independent-particle optics, 2 runs (13 atoms, 60 k-points): 35 s (1 k-point for the optics, 45 empty bands) and 8.8 min (86 empty bands) on 4 vCPUs (AMD EPYC).", "Together these used 45 vCPU-minutes."]}}